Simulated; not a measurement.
{"formula": "Sc4Rh2PdIn", "space_group": "R-3m", "property": "Bader charges", "method": {"name": "r²SCAN, with Bader's analysis of the density", "program": "our DFT code", "known_error": "In our tests on over 100 crystals, our DFT code's and VASP's mean charges of an element differed by 0.01 e in the median, and by about 0.3 e at most, in perchlorates, where our DFT code's match a calculation with all the electrons."}, "notes": ["A Bader charge is not an oxidation state: in a salt it's usually smaller, and in an alloy it also counts how the atoms share the space.", "Our own script averages the atoms' charges, and gives any maximum of the density on a bond between two like atoms of a non-metal or metalloid to those atoms.", "Electrons between the atoms, as in an electride, count as an atom's unless the density has a maximum there."], "values": {"mean_charges_e": {"Sc": 1.56, "Rh": -1.84, "Pd": -1.56, "In": -0.99}, "mean_basin_volumes_Å3": {"Sc": 11.0, "Rh": 26.5, "Pd": 24.0, "In": 25.5}}, "structure": {"cell": {"a": 4.687, "c": 23.091}, "sites": [["Sc", "6c", 0, 0, 0.1189], ["Sc", "6c", 0, 0, 0.3706], ["Rh", "6c", 0, 0, 0.2497], ["Pd", "3a", 0, 0, 0], ["In", "3b", 0, 0, 0.5]], "relaxed_in": "r²SCAN", "starting_structure": "a calculated one from the Alexandria database"}, "ground_state": {"method": "r²SCAN", "program": "our DFT code", "energy_above_hull_meV_per_atom": 88, "magnetic_order": "none"}, "run_times": {"this_property": ["Our DFT code, r²SCAN single point with Bader charges (8 atoms, 784 k-points): 47 s on 4 vCPUs (Intel Xeon)."]}}